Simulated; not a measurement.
{"formula": "AgBiSnTe3", "space_group": "P2_1/m", "property": "point defect", "of": {"defect": "Te vacancy", "site": ["Te", "2e", 0.729, 0.25, 0.9814]}, "method": {"name": "DD-RSH-CAM supercell at one k-point, with the atoms held where r²SCAN+rVV10 left them after a search in PBEsol, and corrected for its size", "program": "VASP 6.6.1, with our DFT code for the band gap and the permittivities, and pydefect 0.10.1 for the correction", "known_error": "Seven anion vacancies' levels were 0.2 eV from measured ones on average."}, "notes": ["Only the nearest neighbours are listed, so longer bonds may be left out.", "The remaining notes are on the crystal's structure and ground state.", "The ground state's two gaps alone don't show whether spin–orbit coupling has inverted the bands.", "r²SCAN+rVV10 puts Cu's and Ag's filled d levels too high, so such a compound's gap is typically 0.6 to 1.1 eV too narrow, and can close.", "With spin–orbit coupling a gap in r²SCAN+rVV10 is usually too narrow, unless the bands are inverted, so it needn't be nearer the real one than the gap without."], "caution": "Some of these results are doubtful; see the notes after them.", "values": {"host_band_gap_eV": 0.76, "stable_charges": [2, 0], "further_charges_may_be_stable": true, "transition_levels": [{"charges": "+2/0", "above_valence_band_eV": 0.55, "below_conduction_band_eV": 0.21}]}, "structure": {"cell": {"a": 8.696, "b": 4.34, "c": 9.998, "beta": 101.58}, "sites": [["Ag", "2e", 0.0698, 0.25, 0.0822], ["Bi", "2e", 0.6797, 0.25, 0.6425], ["Sn", "2e", 0.1999, 0.25, 0.7872], ["Te", "2e", 0.0738, 0.25, 0.3644], ["Te", "2e", 0.5838, 0.25, 0.3352], ["Te", "2e", 0.729, 0.25, 0.9814]], "relaxed_in": "r²SCAN+rVV10", "starting_structure": "a calculated one from the Alexandria database"}, "ground_state": {"method": "r²SCAN+rVV10", "program": "our DFT code", "energy_above_hull_meV_per_atom": 58, "magnetic_order": "none"}, "notes_on_the_results": {"notes": ["By its imaginary polar vibration the perfect crystal would distort at 0 K, and these numbers are for the undistorted form.", "Charges from +2 to 0 were calculated, in a supercell of 48 atoms whose images lie 11.9 Å apart. There, at one mean-value k-point, away from Γ, VASP relaxed nine defect structures with PBEsol, and then, with r²SCAN+rVV10, the best at each charge that the defect held. A relaxation stops, often at its first step in the second functional, once it is predicted to gain under 4 meV more in the first or 8 meV in the second, and that gain is counted. One that runs out of steps may have up to 50 meV left. The size correction (after Kumagai and Oba) uses a static permittivity taken as 51 to over 200 by axis. In our DFT code's perturbation theory with r²SCAN a polar vibration is imaginary, at 40i cm⁻¹, so the crystal has no static permittivity of its own, and that vibration is taken as real and very soft. Of two sites it is on the one that is lowest at a charge of +2, by 0.13 eV in PBEsol. Its other charges were started only there, and on another site its levels may differ.", "VASP then ran DD-RSH-CAM on three of the defect's structures and on the perfect cell, with the atoms held. Those are the states that were stable in r²SCAN or might become so, and the hybrid hasn't tested any other charge. The valence-band top is the perfect cell's highest level, moved by r²SCAN's step from its k-point to the true top, and the gap of 0.8 eV is DD-RSH-CAM's by our DFT code. These values leave out spin–orbit coupling, which narrows the ground state's gap by 0.26 eV. DD-RSH-CAM's share of exact exchange falls from 100% at short range to 4% at long range, which is the inverse of the crystal's electronic permittivity, and is half way between at 0.4 Å.", "As the Fermi level rises through the gap, the defect's charge goes from +2 to 0. (+2/0) lies 0.55 eV above the valence-band top and 0.21 eV below the conduction-band bottom. It takes more than one electron at once (negative U), and there the charge +1 lies 0.21 eV higher by a hydrogen-like estimate. No negative state was found to be stable in the gap.", "Counting from the valence-band top, the study from r²SCAN+rVV10's energies, in HSE06's gap of 0.9 eV, has (+2/0) at 0.53 eV. That puts (+2/0) 0.36 eV below HSE06's conduction-band bottom.", "At a charge of +2, one Ag atom nearby moves 1.5 Å away from the site, and then has 3 Te at 2.73 to 2.94 Å, 2 Ag at 2.89 to 3.04 Å and 1 Sn at 2.89 Å. At a charge of 0, one Sn atom nearby moves 1.3 Å away from the site, and then has 5 Te at 2.96 to 3.09 Å, while one other Sn atom moves 0.9 Å away from the site.", "It didn't settle on every site, so a lower one may have been missed. No run was made at a negative charge, since the search stops where PBEsol shows no level of the defect's own for more electrons, so such a state isn't ruled out."]}, "run_times": {"this_property": ["Our DFT code, r²SCAN DFPT permittivity and Born charges with their ground state (12 atoms, 72 k-points, 288-point k-mesh for the density and further k-points of its own for the field's response): 2.3 min on 16 vCPUs (AMD EPYC).", "Our DFT code, RPA@r²SCAN dielectric matrix at one q-point with its ground state (12 atoms, 2 k-points, 1,542 empty bands, 150 eV screening cutoff): 42 s on 16 vCPUs (AMD EPYC).", "Our DFT code, DD-RSH-CAM single point, 2 runs (12 atoms, 48 k-points): 5.6 to 6.1 min each on 16 vCPUs (Intel Xeon).", "Our DFT code, DD-RSH-CAM's screened stand-in single point with band energies (12 atoms, 48 k-points, bands at 9 k-points): 12 min on 16 vCPUs (Intel Xeon).", "Our DFT code, r²SCAN single point, 2 runs (12 atoms): 11 s (30 k-points) and 23 s (100 k-points) on 4 vCPUs (AMD EPYC).", "Our DFT code, r²SCAN single point with band energies, 4 runs (12 atoms, 72 k-points): from 11 s (bands at 30 k-points) to 20 s (bands at 75 k-points) on 16 vCPUs (AMD EPYC), summing to 62 s.", "Our DFT code, r²SCAN single point with band energies (12 atoms, 70 k-points, bands at 4 k-points): 29 s on 4 vCPUs (Intel Xeon).", "Our DFT code, HSE06 single point with band energies (12 atoms, 48 k-points, bands at 9 k-points): 7.4 min on 16 vCPUs (Intel Xeon).", "Our DFT code, HSE06 single point (12 atoms, 48 k-points): 2.7 min on 16 vCPUs (AMD EPYC).", "Our DFT code, r²SCAN DFPT Γ-point phonons, permittivity and Born charges with their ground state (12 atoms, 72 k-points, 288-point k-mesh for the density and further k-points of its own for the field's response): 8.5 min on 16 vCPUs (Intel Xeon).", "pydefect, finite-size charge corrections, 10 runs: 2 s each on 4 vCPUs (Intel Xeon), summing to 20 s.", "Its runs, timed or not, include those on the perfect crystal, and the semilocal search for the defect's structures."]}}